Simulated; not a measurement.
{"formula": "CeFe4P12", "space_group": "Im-3", "property": "the elastic constants, and the bulk, shear and Young's moduli", "method": {"name": "small strains, starting from the crystal as relaxed in RPBE", "program": "our DFT code", "run_in": "RPBE", "as_run": ["Our DFT code strained the relaxed crystal, in RPBE."], "in_general": "The cell is strained slightly along each independent direction, its atoms are relaxed, and the elastic constants are read from the stresses, in the ground state's own method and magnetic order. The moduli are Hill's means for a dense polycrystal at 0 K. They say how a perfect crystal gives at first, and nothing of when it yields or breaks. Our DFT code, VASP or ABINIT gives the forces and stresses, and our own scripts fit the constants to them. Outside our DFT code they also relax the atoms, and they correct VASP's stress for its cutoff."}, "notes": ["Our DFT code strained the relaxed crystal, in RPBE."], "structure": {"cell": {"a": 7.833}, "sites": [["Ce", "2a", 0, 0, 0], ["Fe", "8c", 0.25, 0.25, 0.25], ["P", "24g", 0, 0.1512, 0.3511]], "relaxed_in": "RPBE", "starting_structure": "a calculated one from the Materials Project"}, "values": {"bulk_modulus_in_GPa": 151, "shear_modulus_in_GPa": 128, "Young's_modulus_in_GPa": 299}, "notes_on_the_results": {"notes": ["Elastic constants in GPa (atoms relaxed under strains of about 1%): C₁₁ = 332, C₁₂ = 60.7, C₄₄ = 123.", "A polycrystal, by Hill's mean: bulk modulus 151 GPa, shear modulus 128 GPa, Young's modulus 299 GPa, Poisson's ratio 0.17."]}, "run_times": {"this_calculation": ["Our DFT code, RPBE relaxation in a fixed cell for the elastic constants, 2 runs (17 atoms, 10×10×10 k-mesh, 4 steps): 73 to 81 s each on 16 vCPUs (AMD EPYC)."]}}